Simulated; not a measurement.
{"formula": "IrS4", "space_group": "P2_1/c", "property": "relaxed structure and formation energy", "method": {"name": "r²SCAN+rVV10", "program": "our DFT code", "known_error": "On layered crystals in our tests, it missed measured formation enthalpies by 0.08 eV per atom and volumes by 1.9% on average. Its competing phases and elements may have used one too. Put on one zero, their energies agreed within 0.13 meV per atom in nine of ten, but about one magnetic run in fifty ended in another state."}, "notes": ["The values with spin–orbit coupling rest on a further run, with no atom moved. All the others leave it out.", "The hull is built from a list of measured and predicted phases of these elements, in the same method. Most of those were relaxed by a learned potential and then loosely by DFT, which in a few left the potential's cell as it was.", "In our tests the cohesive energies of 22 transition metals missed by 0.4 eV per atom on average, and a compound carries its elements' errors in proportion.", "The states at the Fermi level are averaged over about 0.1 eV.", "A label such as S1 counts that element's sites, in the structure's order.", "The formation energy is relative to fcc Ir and orthorhombic S₈."], "caution": "Some of these results are doubtful; see the notes after them.", "structure": {"cell": {"a": 7.002, "b": 4.664, "c": 6.499, "beta": 118.69}, "sites": [["Ir", "2a", 0, 0, 0], ["S", "4e", 0.1947, 0.171, 0.8129], ["S", "4e", 0.2854, 0.6764, 0.1893]], "relaxed_in": "r²SCAN+rVV10", "before_relaxation": {"source": "a calculated one from the Alexandria database", "space_group": "P2_1/c", "cell": {"a": 7.293, "b": 4.676, "c": 6.55, "beta": 100.33}, "sites": [["Ir", "2a", 0, 0, 0], ["S", "4e", 0.1702, 0.1716, 0.7471], ["S", "4e", 0.2474, 0.6806, 0.095]]}}, "values": {"formation_energy_eV_per_atom": -0.281, "energy_above_hull_meV_per_atom": 57, "cohesive_energy_eV_per_atom": 4.26, "band_gap_eV": 0.0, "states_at_fermi_level_per_eV_per_atom": 0.45, "unenhanced_sommerfeld_coefficient_mJ_per_K2_per_mol_of_atoms": 1.07, "density_g_per_cm3": 5.72, "volume_Å3_per_atom": 18.62, "magnetic_order": "none", "formation_energy_with_spin_orbit_eV_per_atom": -0.279, "band_gap_with_spin_orbit_eV": 0.0, "states_at_fermi_level_with_spin_orbit_per_eV_per_atom": 0.46, "dimensions_of_bonding": 2, "is_polar": false, "nearest_neighbours_Å": {"S–S": 2.04, "Ir–S": 2.33}, "neighbours": {"Ir": "6 S (2 at 2.33, 2 at 2.36 and 2 at 2.38 Å) [IrS₆ octahedron, angles 86 to 94°]", "S1": "1 S at 2.04 Å and 2 Ir at 2.36 and 2.38 Å", "S2": "1 S at 2.04 Å and 1 Ir at 2.33 Å (S–S–Ir 112°)"}, "shortest_distances_of_other_pairs_Å": {"Ir–Ir": 4.0}, "lowest_mixture_of_other_formulas": [{"formula": "Ir3S8", "space_group": "R-3", "share_of_atoms": 0.733, "formation_energy_eV_per_atom": -0.461, "structure_is_from": "the Materials Project"}, {"formula": "S", "share_of_atoms": 0.267}], "energy_above_that_mixture_meV_per_atom": 57}, "repeats": [{"of": "relaxation and ground state", "report": ["VASP relaxed IrS₄ again in r²SCAN+rVV10, from our DFT code's structure but with its own starting spins, with VASP's own PAW files and energies of the elements. Our DFT code's values are in brackets.", "It has space group P2_1/c, with a = 6.999 Å (7.002 Å), b = 4.665 Å (4.664 Å), c = 6.503 Å (6.499 Å), β = 118.95° (118.69°), and no atom shifted by more than 0.007 Å within the cell.", "Formation energy: −0.289 eV per atom (−0.281).", "Volume: 18.58 Å³ per atom (18.62).", "Gap: 0.00 eV (0.00)."], "run_times": {"this_calculation": ["The learned potential PET-OMat, finite-difference Hessian to precondition DFT's relaxation, 2 runs (10 atoms): 8 to 10 s each on 4 vCPUs (AMD EPYC)."]}}], "notes_on_the_results": {"notes": ["DFT reaches this structure both by itself and after a learned potential has taken the relaxation's first steps. No distortion of lower symmetry was looked for, except any that an order of spins or orbitals brings, so the crystal may be unstable against one.", "The crystal's relaxation moved far from the starting structure.", "The strongest bonds, judged by their lengths, form layers, and the shortest contact between those is S–S at 3.52 Å.", "Another structure of this formula, one from Alexandria in space group P2_1/c too but with its atoms arranged differently, lies 6 meV per atom above the crystal.", "No lower state came from starting with parallel or opposed spins."]}, "run_times": {"relaxation_and_ground_state": ["The learned potential PET-MAD, first guess at the structure, which DFT may not use (10 atoms): 15 s on 4 vCPUs (AMD EPYC).", "Our DFT code, r²SCAN+rVV10 single point, 4 runs (10 atoms): from 10 s (180 k-points, light settings) to 12 s (192 k-points, light settings) on 4 vCPUs (AMD EPYC), summing to 45 s.", "Our DFT code, r²SCAN+rVV10 single point, 9 runs (light settings): from 5 s (10 atoms, 180 k-points, spin-polarised) to 19 s (20 atoms, 90 k-points, spin-polarised) on 16 vCPUs (AMD EPYC), summing to 95 s.", "Our DFT code, r²SCAN+rVV10 relaxation, 4 runs (10 atoms): from 8 s (80 k-points, 5 steps) to 21 s (504 k-points, 6 steps) on 16 vCPUs (AMD EPYC), summing to 59 s.", "Our DFT code, r²SCAN+rVV10 single point with band energies (10 atoms, 240 k-points, bands at 352 k-points): 11 s on 16 vCPUs (AMD EPYC).", "Our DFT code, r²SCAN+rVV10 single point with density of states (10 atoms, 120 k-points, 960-point k-mesh for the density of states): 14 s on 16 vCPUs (AMD EPYC).", "Our DFT code, r²SCAN+rVV10+SOC single point with density of states (10 atoms, 120 k-points, 960-point k-mesh for the density of states): 36 s on 16 vCPUs (AMD EPYC).", "Together these used 61 vCPU-minutes."]}}